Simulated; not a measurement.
{"formula": "YCrB4", "space_group": "Pbam", "property": "magnetocrystalline anisotropy and orbital moments", "method": {"name": "r²SCAN with spin–orbit coupling, in the projected form, by second variation, summed by tetrahedra, without the spins' canting", "program": "dft", "known_error": "On 20 ferromagnetic metals in our tests, given their measured structures and orders, it had the measured easy direction for 16 and the anisotropy constant within a factor of two for 10, but another order can reverse its sign. r²SCAN has no unique form for spins that can tilt. On 60 random magnets with small cells, in the DFT code but with smearing, older PAW data and coarser k-meshes, the spin–orbit part in its multicollinear form, which we trust less, differed from the projected form's by a median of 21%, and had the other sign for 6."}, "notes": ["In the calculated order, spins are opposed in all of the Cr–Cr pairs at 2.42 Å and in none at 3.46 Å. The real crystal's pattern can be another.", "The anisotropy is for 0 K, and includes the dipolar energy. We haven't tested the orbital moments against measurements.", "The remaining notes are on the crystal's structure and ground state.", "r²SCAN can give a metal moments that are too large, or that the real one lacks, and can choose the wrong order."], "structure": {"cell": {"a": 5.942, "b": 11.489, "c": 3.458}, "sites": [["Y", "4g", 0.1239, 0.1512, 0], ["Cr", "4g", 0.1262, 0.4173, 0], ["B", "4h", 0.0251, 0.691, 0.5], ["B", "4h", 0.113, 0.5465, 0.5], ["B", "4h", 0.1377, 0.9678, 0.5], ["B", "4h", 0.2179, 0.8155, 0.5]], "relaxed_in": "r²SCAN", "starting_structure": "a measured one from the Crystallography Open Database"}, "values": {"anisotropy_constant_MJ_per_m3": 0.017, "anisotropy_energy_meV_per_magnetic_atom": 0.0064, "easy_axis": "a", "hard_axis": "c", "direction_is_clear_of_the_k_point_error": false, "orbital_moments_μB": {"spins along a": {"Cr": -0.015}, "spins along b": {"Cr": -0.014}}}, "ground_state": {"method": "r²SCAN", "program": "dft", "energy_above_hull_meV_per_atom": 0, "magnetic_order": "antiferromagnetic"}, "notes_on_the_results": {"notes": ["Spin–orbit coupling is added to the collinear state by second variation. In r²SCAN the spin moments within atomic spheres are Cr ±1.66 μB.", "The easiest direction comes out as a. Spins along b cost 0.0064 meV per magnetic atom more, and along c, the hardest, 0.1516. The barrier between the first two is K = 0.017 MJ/m³, to within about 0.011 from the k-points and how they are summed. K is too near its error, so which direction is easier isn't settled.", "In meV per magnetic atom, the energy along b less that along a is made of +0.0015 from spin–orbit coupling in second variation with smearing, +0.0007 from removing the smearing and +0.0041 from the dipolar fields between the atoms (without a sample's shape). Half the change in each element's spin–orbit energy is Y +0.0013, Cr +0.0001, B +0.0000. That splits what two elements cause together equally between them, and would add up to the first part if second order were exact.", "Orbital moments are means over a site's atoms, projected on orthogonalised (Löwdin) atomic orbitals, in second variation, and positive where parallel to the atom's spin.", "The dipolar part is summed over the spin density of the run without spin–orbit coupling. It leaves out each atom's field on itself, taking an atom to be all the points that lie nearest to it. With touching spheres as the atoms, it would be +0.0044 meV per magnetic atom, in place of +0.0041.", "In its projected form, r²SCAN sees the spin density only along the direction that is being tested, so a tilt of the spins away from that direction has no exchange field. Symmetry lets the spins cant when they lie along some of these directions. The projected form leaves out the energy of that canting, which can exceed the whole anisotropy, and reverse its sign.", "The finest k-mesh has 1,728 points. The directions' energies are summed on it by tetrahedra, which have no smearing but converge more slowly with the k-mesh. The density, the spin and orbital moments and the elements' shares have a Gaussian smearing of 0.1 eV. The PAW data and the cutoff, of 528 eV, are the defaults of the DFT code."]}, "run_times": {"this_property": ["r²SCAN single point (24 atoms, 216 k-points, spin-polarised): 79 s on 8 vCPUs (Intel Xeon).", "NumPy and SciPy, dipolar sum over the spin density: 18 s on 8 vCPUs (Intel Xeon).", "r²SCAN single point with force-theorem magnetic anisotropy, continued from the converged state (24 atoms, 216 k-points, 1,728-point k-mesh for the non-self-consistent bands, spin-polarised): 19 min on 8 vCPUs (Intel Xeon).", "Together these used 2.8 vCPU-hours."]}}